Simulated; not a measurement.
{"material": "amorphous Si₀.₉Mg₀.₁O₁.₉ on Si", "family": "amorphous insulators on silicon, germanium and other cubic channels", "design": {"channel": "Si", "host": "Si", "guest": "Mg", "share": 0.1, "nitrogen": 0}, "what": "one periodic stack of amorphous Si₀.₉Mg₀.₁O₁.₉ and Si(001), with two interfaces", "formula": "Mg4O100Si128", "method": "A stack is periodic, with two abrupt interfaces on Si(001), and has no native oxide, interlayer, hydrogen or fixed charge. The insulator has just enough extra anions to take the electrons of the faces' cut bonds. The insulator was melted and quenched between the faces by the learned potential PET-MAD, with every mass set to 25 u, under restraints that keep the channel whole, its back bonds free of anions, the anions apart and the film unpolarised. Then r²SCAN relaxed it for up to about eight steps at one k-point, with the channel's inner planes held, and lined up the two sides by the potentials at their atoms. The insulator's edges are medians over 6 cells of the glass alone, which PET-MAD quenched and r²SCAN relaxed. They are from PBE0 with 1/ε∞ of exact exchange, in one snapshot of PET-MAD's zero-point and 300 K vibrations. The channel's edges are HSE06's at r²SCAN's lattice, with the valence edge raised as spin–orbit coupling raises r²SCAN's. The code is our DFT code, but for the channel's lattice and spin–orbit shift and the glass's ε∞, which are VASP's.", "check_against_measurements": {"summary": "This method failed its check, against internal photoemission from one group on 12 channels and photoemission from seven groups on silicon. Between channels, a change in the insulator's conduction edge over the channel's valence edge was 0.68 eV off (root mean square), where 0.5 was allowed and predicting no change gives 0.70. A change of insulator was 0.69 eV off for electrons, against 0.64, and 0.87 for holes, against 0.92. Without silica, both were about twice as far off as predicting no change. Against internal photoemission, the conduction edges of insulators other than silica lay 0.5 eV too low on silicon, on average, and 0.5 eV too high on germanium. Barriers for holes were 0.7 eV too high on average, and Al₂O₃'s and HfO₂'s on silicon 0.9 to 2.3 eV too high. Nine of the alloy channels weren't compared, SiGe among them. The channel's gap, which the barrier for electrons subtracts, is unchecked, as are the density, the permittivity and the bonds.", "properties": {}}, "caveats": ["The potential feels no long-range field, and it sets where the ions near the interface end up, and so the interface's dipole. Melting eight pairs again in r²SCAN moved their mean barriers by up to 0.7 eV, and the standard errors leave that out.", "A stack has a gap if r²SCAN gives it over 0.3 eV at its one k-point. The others are averaged in, and the mean is unsound if they are the majority.", "By our own rule, a cell is partly crystallised if its cations' strongest Bragg peak is over half a perfect crystal's. Glassy ones have 0.15 to 0.4 of it, and some lie between.", "The hybrid's gaps of these glasses can miss those of real films by about 2 eV either way. Silica's is 9.9 eV against a measured 8.9 (Afanas'ev and Stesmans, 2000)."], "against_photoemission": "This very pair wasn't compared. In the check's SiO₂ on Si, the insulator's conduction edge over the channel's valence edge is 0.11 eV below the median of 3 series of measurements (whose values span 0.2 eV), and the barrier for holes is 1.13 eV above the median of 5 series of measurements (whose values span 0.5 eV). This design may miss by another amount.", "this_stack": {"electron_barrier_ev": 2.486, "hole_barrier_ev": 5.264, "r2scan_gap_at_one_k_point_ev": 1.272}, "mean_of_all_stacks": {"electron_barrier_ev": 2.209, "hole_barrier_ev": 5.541, "percent_with_a_gap": 90.0}, "partly_crystallised": false, "strongest_bragg_peak_of_the_cations": 0.186, "mean_atom_of_the_channel_faces": {"bonds_to_insulator_anions": 2.0, "bonds_to_insulator_cations": 0.0, "bonds_along_the_face": 0.0, "share_with_under_four_bonds": 0.0}, "largest_force_left_ev_angstrom": 0.053, "quench_ps": 13.8, "structure_from_learned_potential": {"lattice_angstrom": [[10.88, 0.0, 0.0], [0.0, 10.88, 0.0], [0.0, 0.0, 33.609]], "sites_fractional": [["Si", 0.0129, 0.0073, 0.4017], ["Si", 0.1984, 0.2356, 0.4022], ["Si", 0.0252, 0.5303, 0.401], ["Si", 0.2229, 0.7437, 0.4066], ["Si", 0.5134, 0.0211, 0.399], ["Si", 0.7132, 0.2321, 0.398], ["Si", 0.5261, 0.5218, 0.4139], ["Si", 0.7216, 0.7439, 0.4075], ["Si", 0.1185, 0.3835, 0.359], ["Si", 0.3631, 0.1347, 0.3663], ["Si", 0.1216, 0.8722, 0.3615], ["Si", 0.3758, 0.6271, 0.3715], ["Si", 0.6142, 0.3863, 0.3643], ["Si", 0.8678, 0.1219, 0.364], ["Si", 0.6209, 0.8752, 0.3621], ["Si", 0.8692, 0.6349, 0.3673], ["Si", 0.9934, 0.2481, 0.3229], ["Si", 0.2501, 0.0015, 0.324], ["Si", 0.9946, 0.7481, 0.3233], ["Si", 0.2581, 0.5047, 0.3246], ["Si", 0.4939, 0.2535, 0.3246], ["Si", 0.7495, 0.997, 0.3227], ["Si", 0.4943, 0.7458, 0.3249], ["Si", 0.7511, 0.5029, 0.3252], ["Si", 0.125, 0.125, 0.2832], ["Si", 0.375, 0.375, 0.2832], ["Si", 0.125, 0.625, 0.2832], ["Si", 0.375, 0.875, 0.2832], ["Si", 0.625, 0.125, 0.2832], ["Si", 0.875, 0.375, 0.2832], ["Si", 0.625, 0.625, 0.2832], ["Si", 0.875, 0.875, 0.2832], ["Si", 0.0, 0.0, 0.2428], ["Si", 0.25, 0.25, 0.2428], ["Si", 0.0, 0.5, 0.2428], ["Si", 0.25, 0.75, 0.2428], ["Si", 0.5, 0.0, 0.2428], ["Si", 0.75, 0.25, 0.2428], ["Si", 0.5, 0.5, 0.2428], ["Si", 0.75, 0.75, 0.2428], ["Si", 0.125, 0.375, 0.2023], ["Si", 0.375, 0.125, 0.2023], ["Si", 0.125, 0.875, 0.2023], ["Si", 0.375, 0.625, 0.2023], ["Si", 0.625, 0.375, 0.2023], ["Si", 0.875, 0.125, 0.2023], ["Si", 0.625, 0.875, 0.2023], ["Si", 0.875, 0.625, 0.2023], ["Si", 0.0, 0.25, 0.1619], ["Si", 0.25, 0.0, 0.1619], ["Si", 0.0, 0.75, 0.1619], ["Si", 0.25, 0.5, 0.1619], ["Si", 0.5, 0.25, 0.1619], ["Si", 0.75, 0.0, 0.1619], ["Si", 0.5, 0.75, 0.1619], ["Si", 0.75, 0.5, 0.1619], ["Si", 0.125, 0.125, 0.1214], ["Si", 0.375, 0.375, 0.1214], ["Si", 0.125, 0.625, 0.1214], ["Si", 0.375, 0.875, 0.1214], ["Si", 0.625, 0.125, 0.1214], ["Si", 0.875, 0.375, 0.1214], ["Si", 0.625, 0.625, 0.1214], ["Si", 0.875, 0.875, 0.1214], ["Si", 0.0072, 0.9949, 0.0803], ["Si", 0.2559, 0.2495, 0.079], ["Si", 0.0092, 0.4931, 0.0789], ["Si", 0.2519, 0.7478, 0.0795], ["Si", 0.5019, 0.9982, 0.0807], ["Si", 0.7581, 0.2454, 0.0818], ["Si", 0.4962, 0.5026, 0.0844], ["Si", 0.753, 0.7489, 0.0812], ["Si", 0.1404, 0.3763, 0.0348], ["Si", 0.3891, 0.1254, 0.0384], ["Si", 0.1347, 0.8724, 0.0368], ["Si", 0.3773, 0.6183, 0.0408], ["Si", 0.6277, 0.3799, 0.0491], ["Si", 0.8894, 0.1275, 0.0404], ["Si", 0.6259, 0.8746, 0.0406], ["Si", 0.8878, 0.6277, 0.0418], ["Si", 0.0415, 0.221, 0.9979], ["Si", 0.2499, 0.0162, 0.9982], ["Si", 0.9828, 0.7682, 0.9975], ["Si", 0.2958, 0.4771, 0.9927], ["Si", 0.508, 0.2751, 0.0032], ["Si", 0.7773, 0.981, 0.0051], ["Si", 0.5236, 0.7215, 0.0028], ["Si", 0.732, 0.5222, 0.0108], ["O", 0.6591, 0.4247, 0.8424], ["O", 0.058, 0.8133, 0.8807], ["O", 0.6349, 0.625, 0.9933], ["Si", 0.9262, 0.2587, 0.7196], ["Si", 0.3513, 0.1429, 0.5201], ["O", 0.2725, 0.2677, 0.5214], ["O", 0.1137, 0.8166, 0.6516], ["O", 0.7775, 0.8872, 0.5936], ["O", 0.6776, 0.0501, 0.5502], ["Si", 0.3465, 0.7236, 0.5955], ["O", 0.0877, 0.423, 0.5045], ["O", 0.7598, 0.2936, 0.4394], ["O", 0.7599, 0.9415, 0.6752], ["O", 0.2874, 0.7863, 0.9054], ["O", 0.9081, 0.6052, 0.7584], ["O", 0.3095, 0.5029, 0.5114], ["O", 0.3461, 0.8414, 0.7602], ["Si", 0.199, 0.8468, 0.8712], ["Si", 0.1052, 0.2517, 0.7847], ["O", 0.2681, 0.842, 0.5819], ["Si", 0.9177, 0.2532, 0.9154], ["Si", 0.7405, 0.9174, 0.5482], ["O", 0.327, 0.0734, 0.5614], ["O", 0.583, 0.2287, 0.7964], ["O", 0.7083, 0.6087, 0.7231], ["O", 0.9294, 0.859, 0.7271], ["Si", 0.8462, 0.9325, 0.4687], ["O", 0.4341, 0.5862, 0.8579], ["O", 0.6067, 0.2614, 0.5822], ["Si", 0.3154, 0.1194, 0.8646], ["Si", 0.1794, 0.1793, 0.7032], ["Si", 0.5472, 0.0178, 0.8786], ["O", 0.4809, 0.6356, 0.7171], ["O", 0.8792, 0.8755, 0.9966], ["O", 0.5788, 0.4943, 0.6161], ["Si", 0.1151, 0.2718, 0.8534], ["Si", 0.4528, 0.577, 0.8123], ["O", 0.0476, 0.2426, 0.6914], ["O", 0.9077, 0.1059, 0.91], ["O", 0.1151, 0.1133, 0.4093], ["O", 0.3254, 0.613, 0.7844], ["O", 0.8715, 0.6399, 0.8898], ["O", 0.7849, 0.0684, 0.4655], ["Si", 0.805, 0.5043, 0.7408], ["Si", 0.3584, 0.9197, 0.4689], ["Si", 0.4569, 0.5009, 0.5029], ["O", 0.7197, 0.4192, 0.7691], ["Si", 0.9896, 0.7178, 0.7373], ["O", 0.233, 0.7924, 0.8279], ["O", 0.7751, 0.4357, 0.9741], ["O", 0.1754, 0.0289, 0.6997], ["O", 0.6043, 0.4777, 0.9206], ["Mg", 0.4354, 0.5505, 0.9137], ["O", 0.2328, 0.2343, 0.8799], ["O", 0.4776, 0.4404, 0.7892], ["Si", 0.8093, 0.2124, 0.4762], ["Si", 0.3321, 0.3564, 0.654], ["O", 0.3049, 0.0522, 0.4839], ["O", 0.1438, 0.1158, 0.9837], ["O", 0.1974, 0.0262, 0.624], ["Si", 0.0119, 0.7043, 0.6513], ["O", 0.0214, 0.65, 0.6956], ["O", 0.2037, 0.2191, 0.7497], ["O", 0.2094, 0.4427, 0.6486], ["O", 0.9759, 0.0024, 0.6619], ["O", 0.2861, 0.2288, 0.6743], ["O", 0.6869, 0.05, 0.8882], ["O", 0.7364, 0.0279, 0.9613], ["O", 0.6455, 0.8193, 0.5298], ["Si", 0.5265, 0.3879, 0.5891], ["Si", 0.4934, 0.11, 0.8], ["O", 0.4454, 0.9155, 0.6925], ["O", 0.8448, 0.8719, 0.9103], ["O", 0.4974, 0.1704, 0.5161], ["O", 0.0862, 0.1562, 0.8221], ["O", 0.48, 0.0451, 0.757], ["Si", 0.9416, 0.756, 0.9067], ["O", 0.4849, 0.456, 0.4564], ["O", 0.7312, 0.252, 0.5147], ["Si", 0.4815, 0.8549, 0.651], ["O", 0.2388, 0.9923, 0.8709], ["O", 0.1453, 0.3645, 0.8153], ["O", 0.9747, 0.4461, 0.4376], ["O", 0.9823, 0.2793, 0.9577], ["O", 0.4426, 0.9573, 0.6181], ["O", 0.2632, 0.8283, 0.4456], ["O", 0.3975, 0.3376, 0.6108], ["Si", 0.0477, 0.3494, 0.4658], ["O", 0.8698, 0.7445, 0.6445], ["O", 0.8606, 0.1196, 0.7186], ["O", 0.9749, 0.9428, 0.4443], ["Si", 0.6798, 0.3714, 0.9426], ["Si", 0.1654, 0.5124, 0.6089], ["Mg", 0.3915, 0.4939, 0.7381], ["Si", 0.7587, 0.8422, 0.6389], ["O", 0.119, 0.7369, 0.7613], ["O", 0.8555, 0.9088, 0.5166], ["O", 0.9729, 0.2768, 0.765], ["O", 0.5452, 0.0044, 0.8304], ["O", 0.5015, 0.899, 0.9034], ["O", 0.7828, 0.3176, 0.9111], ["O", 0.3933, 0.3621, 0.9905], ["O", 0.1243, 0.6335, 0.4183], ["Si", 0.5925, 0.6817, 0.7447], ["Si", 0.3089, 0.9787, 0.5963], ["O", 0.595, 0.8313, 0.7445], ["O", 0.3955, 0.7316, 0.6421], ["O", 0.8591, 0.3932, 0.7108], ["O", 0.5679, 0.6526, 0.7919], ["O", 0.003, 0.7304, 0.9514], ["Si", 0.2127, 0.4019, 0.529], ["Si", 0.8827, 0.9811, 0.6994], ["O", 0.5973, 0.2637, 0.9634], ["O", 0.048, 0.5989, 0.6192], ["O", 0.328, 0.9535, 0.9612], ["O", 0.4612, 0.7458, 0.9584], ["O", 0.3578, 0.1438, 0.8184], ["Si", 0.5127, 0.7587, 0.5263], ["Mg", 0.515, 0.5726, 0.6623], ["Si", 0.4656, 0.9071, 0.7401], ["O", 0.6169, 0.7914, 0.6448], ["O", 0.2712, 0.6013, 0.5917], ["Si", 0.1184, 0.9644, 0.6593], ["O", 0.4171, 0.4281, 0.6855], ["O", 0.6286, 0.632, 0.4213], ["O", 0.0011, 0.3126, 0.8804], ["O", 0.4703, 0.7185, 0.57], ["Si", 0.6165, 0.3748, 0.8014], ["O", 0.1577, 0.4129, 0.5737], ["Si", 0.2524, 0.7486, 0.7829], ["Si", 0.7969, 0.0086, 0.9174], ["O", 0.9562, 0.2381, 0.4785], ["O", 0.4434, 0.1209, 0.8899], ["Si", 0.3919, 0.8516, 0.9323], ["O", 0.2945, 0.5315, 0.9491], ["Mg", 0.7441, 0.5216, 0.88], ["O", 0.7681, 0.8244, 0.4463], ["O", 0.1767, 0.3046, 0.4451], ["O", 0.6087, 0.1308, 0.4103], ["Si", 0.6254, 0.1857, 0.5414], ["O", 0.4134, 0.8524, 0.5076], ["O", 0.471, 0.9478, 0.4389], ["O", 0.5101, 0.4283, 0.5413], ["O", 0.5165, 0.6368, 0.4997]]}, "structure_after_r2scan": {"lattice_angstrom": [[10.88, 0.0, 0.0], [0.0, 10.88, 0.0], [0.0, 0.0, 33.609]], "sites_fractional": [["Si", 0.0115, 0.0045, 0.4015], ["Si", 0.1976, 0.2306, 0.4015], ["Si", 0.0244, 0.5271, 0.4003], ["Si", 0.2221, 0.7379, 0.4066], ["Si", 0.5121, 0.018, 0.3982], ["Si", 0.7104, 0.2295, 0.3978], ["Si", 0.5244, 0.5196, 0.4124], ["Si", 0.7198, 0.7395, 0.4069], ["Si", 0.1195, 0.3809, 0.3588], ["Si", 0.3624, 0.1322, 0.366], ["Si", 0.1213, 0.8692, 0.362], ["Si", 0.3748, 0.6249, 0.3713], ["Si", 0.6145, 0.3846, 0.3639], ["Si", 0.8671, 0.1212, 0.3646], ["Si", 0.6206, 0.8728, 0.3618], ["Si", 0.8686, 0.6328, 0.3673], ["Si", 0.9929, 0.247, 0.3228], ["Si", 0.2484, 0.9997, 0.3238], ["Si", 0.9942, 0.7469, 0.3231], ["Si", 0.2574, 0.5035, 0.3242], ["Si", 0.4934, 0.2519, 0.3243], ["Si", 0.7493, 0.9963, 0.3227], ["Si", 0.4936, 0.7444, 0.3245], ["Si", 0.7506, 0.5021, 0.3247], ["Si", 0.125, 0.125, 0.2832], ["Si", 0.375, 0.375, 0.2832], ["Si", 0.125, 0.625, 0.2832], ["Si", 0.375, 0.875, 0.2832], ["Si", 0.625, 0.125, 0.2832], ["Si", 0.875, 0.375, 0.2832], ["Si", 0.625, 0.625, 0.2832], ["Si", 0.875, 0.875, 0.2832], ["Si", 0.0, 0.0, 0.2428], ["Si", 0.25, 0.25, 0.2428], ["Si", 0.0, 0.5, 0.2428], ["Si", 0.25, 0.75, 0.2428], ["Si", 0.5, 0.0, 0.2428], ["Si", 0.75, 0.25, 0.2428], ["Si", 0.5, 0.5, 0.2428], ["Si", 0.75, 0.75, 0.2428], ["Si", 0.125, 0.375, 0.2023], ["Si", 0.375, 0.125, 0.2023], ["Si", 0.125, 0.875, 0.2023], ["Si", 0.375, 0.625, 0.2023], ["Si", 0.625, 0.375, 0.2023], ["Si", 0.875, 0.125, 0.2023], ["Si", 0.625, 0.875, 0.2023], ["Si", 0.875, 0.625, 0.2023], ["Si", 0.0, 0.25, 0.1619], ["Si", 0.25, 0.0, 0.1619], ["Si", 0.0, 0.75, 0.1619], ["Si", 0.25, 0.5, 0.1619], ["Si", 0.5, 0.25, 0.1619], ["Si", 0.75, 0.0, 0.1619], ["Si", 0.5, 0.75, 0.1619], ["Si", 0.75, 0.5, 0.1619], ["Si", 0.125, 0.125, 0.1214], ["Si", 0.375, 0.375, 0.1214], ["Si", 0.125, 0.625, 0.1214], ["Si", 0.375, 0.875, 0.1214], ["Si", 0.625, 0.125, 0.1214], ["Si", 0.875, 0.375, 0.1214], ["Si", 0.625, 0.625, 0.1214], ["Si", 0.875, 0.875, 0.1214], ["Si", 0.0058, 0.9951, 0.0801], ["Si", 0.255, 0.2501, 0.0789], ["Si", 0.0076, 0.4938, 0.079], ["Si", 0.2507, 0.7483, 0.0798], ["Si", 0.501, 0.9986, 0.0808], ["Si", 0.757, 0.2461, 0.082], ["Si", 0.496, 0.5021, 0.0846], ["Si", 0.7526, 0.7489, 0.0812], ["Si", 0.1373, 0.3764, 0.0348], ["Si", 0.3869, 0.1246, 0.0382], ["Si", 0.1321, 0.8709, 0.0365], ["Si", 0.3747, 0.6174, 0.0415], ["Si", 0.6264, 0.3791, 0.049], ["Si", 0.8854, 0.1271, 0.0401], ["Si", 0.6245, 0.8744, 0.0408], ["Si", 0.8846, 0.6261, 0.0412], ["Si", 0.0374, 0.2203, 0.9987], ["Si", 0.2451, 0.0165, 0.9985], ["Si", 0.9795, 0.7672, 0.9974], ["Si", 0.2926, 0.4775, 0.9937], ["Si", 0.5043, 0.276, 0.0037], ["Si", 0.7754, 0.9794, 0.0049], ["Si", 0.5209, 0.7209, 0.0045], ["Si", 0.7273, 0.5223, 0.0103], ["O", 0.6585, 0.4186, 0.8411], ["O", 0.0575, 0.8041, 0.88], ["O", 0.6297, 0.6239, 0.9924], ["Si", 0.9277, 0.2495, 0.7199], ["Si", 0.3452, 0.1341, 0.519], ["O", 0.2641, 0.2573, 0.5216], ["O", 0.1149, 0.8067, 0.6531], ["O", 0.782, 0.8898, 0.5934], ["O", 0.6622, 0.036, 0.5489], ["Si", 0.3454, 0.7131, 0.596], ["O", 0.0792, 0.4127, 0.5035], ["O", 0.7514, 0.2898, 0.4403], ["O", 0.7614, 0.9347, 0.6756], ["O", 0.2871, 0.781, 0.9054], ["O", 0.9109, 0.5921, 0.759], ["O", 0.303, 0.493, 0.5099], ["O", 0.3448, 0.8307, 0.7589], ["Si", 0.1985, 0.8383, 0.8709], ["Si", 0.1048, 0.2428, 0.7852], ["O", 0.2635, 0.8296, 0.5828], ["Si", 0.9135, 0.2506, 0.9159], ["Si", 0.7379, 0.9096, 0.5477], ["O", 0.3219, 0.0621, 0.5602], ["O", 0.5807, 0.2183, 0.7967], ["O", 0.7123, 0.602, 0.7243], ["O", 0.9285, 0.8487, 0.7279], ["Si", 0.843, 0.9274, 0.4677], ["O", 0.4283, 0.5723, 0.8568], ["O", 0.5992, 0.2515, 0.5809], ["Si", 0.3123, 0.1118, 0.8642], ["Si", 0.1807, 0.1689, 0.7038], ["Si", 0.544, 0.0114, 0.879], ["O", 0.4849, 0.6242, 0.7161], ["O", 0.8779, 0.8758, 0.995], ["O", 0.5723, 0.4835, 0.6148], ["Si", 0.1109, 0.2639, 0.854], ["Si", 0.4506, 0.5651, 0.8114], ["O", 0.0492, 0.2321, 0.6919], ["O", 0.9041, 0.1037, 0.9098], ["O", 0.1158, 0.1079, 0.4103], ["O", 0.3247, 0.6032, 0.7832], ["O", 0.8664, 0.6368, 0.8892], ["O", 0.7789, 0.0615, 0.4644], ["Si", 0.8057, 0.4937, 0.741], ["Si", 0.36, 0.9126, 0.4682], ["Si", 0.4506, 0.4934, 0.5011], ["O", 0.7171, 0.4068, 0.7677], ["Si", 0.9886, 0.7068, 0.7376], ["O", 0.2347, 0.7831, 0.8275], ["O", 0.7686, 0.437, 0.9728], ["O", 0.1775, 0.0185, 0.7002], ["O", 0.5976, 0.4716, 0.9191], ["Mg", 0.426, 0.537, 0.9129], ["O", 0.2287, 0.2254, 0.8802], ["O", 0.4763, 0.4296, 0.7878], ["Si", 0.8047, 0.2047, 0.4754], ["Si", 0.3249, 0.3457, 0.6526], ["O", 0.3008, 0.0429, 0.4831], ["O", 0.1391, 0.1158, 0.9837], ["O", 0.1954, 0.0162, 0.6239], ["Si", 0.011, 0.6966, 0.6511], ["O", 0.0169, 0.6402, 0.6954], ["O", 0.2031, 0.2085, 0.7504], ["O", 0.196, 0.4222, 0.6472], ["O", 0.9773, 0.9928, 0.663], ["O", 0.2877, 0.2182, 0.675], ["O", 0.6843, 0.0434, 0.8873], ["O", 0.7332, 0.0241, 0.9606], ["O", 0.6489, 0.8009, 0.5326], ["Si", 0.5197, 0.3787, 0.5872], ["Si", 0.4896, 0.1005, 0.8002], ["O", 0.449, 0.908, 0.692], ["O", 0.8454, 0.8696, 0.9091], ["O", 0.4906, 0.1658, 0.5149], ["O", 0.0816, 0.1483, 0.8226], ["O", 0.4773, 0.0353, 0.7571], ["Si", 0.9393, 0.7514, 0.9064], ["O", 0.4809, 0.451, 0.4548], ["O", 0.7306, 0.2386, 0.5155], ["Si", 0.4827, 0.8495, 0.65], ["O", 0.2366, 0.9843, 0.8696], ["O", 0.1446, 0.3554, 0.8157], ["O", 0.9713, 0.4395, 0.436], ["O", 0.9767, 0.2778, 0.9581], ["O", 0.4385, 0.9501, 0.6174], ["O", 0.2658, 0.8173, 0.4465], ["O", 0.3905, 0.3283, 0.6094], ["Si", 0.0427, 0.3417, 0.4639], ["O", 0.8704, 0.7402, 0.6437], ["O", 0.8635, 0.1097, 0.7198], ["O", 0.9726, 0.939, 0.4441], ["Si", 0.6745, 0.3682, 0.9423], ["Si", 0.161, 0.5017, 0.6086], ["Mg", 0.3899, 0.4861, 0.7366], ["Si", 0.7609, 0.8399, 0.638], ["O", 0.1189, 0.7267, 0.7608], ["O", 0.8517, 0.9057, 0.5159], ["O", 0.9741, 0.2708, 0.765], ["O", 0.5388, 0.9945, 0.8307], ["O", 0.4979, 0.8955, 0.9048], ["O", 0.7784, 0.3138, 0.9111], ["O", 0.3916, 0.3635, 0.9901], ["O", 0.1224, 0.6292, 0.4191], ["Si", 0.5933, 0.6719, 0.7447], ["Si", 0.3051, 0.9684, 0.5954], ["O", 0.5938, 0.8215, 0.7449], ["O", 0.3987, 0.7247, 0.6422], ["O", 0.8602, 0.3835, 0.7108], ["O", 0.5661, 0.6417, 0.7917], ["O", 0.9988, 0.7261, 0.9512], ["Si", 0.2054, 0.3929, 0.5272], ["Si", 0.8838, 0.9716, 0.7003], ["O", 0.5924, 0.2614, 0.9635], ["O", 0.0471, 0.5927, 0.6189], ["O", 0.3178, 0.9562, 0.9597], ["O", 0.4536, 0.7501, 0.9614], ["O", 0.3541, 0.1372, 0.8179], ["Si", 0.5123, 0.7506, 0.526], ["Mg", 0.5073, 0.5636, 0.6603], ["Si", 0.4651, 0.8977, 0.7397], ["O", 0.6188, 0.7904, 0.6428], ["O", 0.2756, 0.5868, 0.5958], ["Si", 0.1196, 0.9548, 0.6599], ["O", 0.4059, 0.4249, 0.6833], ["O", 0.6268, 0.6287, 0.4218], ["O", 0.9982, 0.3086, 0.8807], ["O", 0.4657, 0.7091, 0.5694], ["Si", 0.6148, 0.3645, 0.8007], ["O", 0.1516, 0.4097, 0.5718], ["Si", 0.2521, 0.739, 0.7826], ["Si", 0.7946, 0.0048, 0.917], ["O", 0.9518, 0.2294, 0.4764], ["O", 0.4409, 0.1165, 0.8891], ["Si", 0.3862, 0.8505, 0.9336], ["O", 0.2885, 0.5304, 0.9496], ["Mg", 0.7377, 0.5183, 0.88], ["O", 0.7651, 0.8179, 0.4464], ["O", 0.1749, 0.3001, 0.4447], ["O", 0.6063, 0.1279, 0.4102], ["Si", 0.619, 0.1751, 0.5402], ["O", 0.4209, 0.8521, 0.5076], ["O", 0.4707, 0.9435, 0.4381], ["O", 0.5033, 0.4209, 0.5398], ["O", 0.5078, 0.6304, 0.499]]}, "definitions": "The barrier for holes is the channel's valence edge less the insulator's, and that for electrons is the insulator's conduction edge less the channel's. By our own rule, the glass's valence edge passes over one filled level for every 20 anions, which in oxides usually puts it 0.2 to 0.7 eV under the highest, and with nitrogen can put it further. Its conduction edge passes over up to as many empty levels that are spread over fewer than ten atoms.", "run_times": ["r²SCAN and HSE06 on the channel's crystal in our DFT code (8 atoms): 26 s on 16 vCPUs (Intel Xeon).", "melt, quench and vibrations of the glass with PET-MAD, 6 runs (116 atoms): 1,085 to 1,237 s each on 4 vCPUs (Intel Xeon).", "r²SCAN relaxation of the glass in our DFT code, 6 runs (116 atoms): 180 to 485 s each on 16 vCPUs (AMD EPYC, Intel Xeon).", "levels of the glass in our DFT code, once with HSE06 and twice with dielectric-dependent PBE0, 6 runs (116 atoms): 208 to 313 s each on 16 vCPUs (AMD EPYC).", "melt and quench of the insulator on the channel with PET-MAD, 10 runs (232 atoms): 788 to 1,539 s each on 16 vCPUs (AMD EPYC).", "r²SCAN relaxation of the stack in our DFT code, 10 runs (232 atoms): 114 to 284 s each on 16 vCPUs (AMD EPYC, Intel Xeon)."]}